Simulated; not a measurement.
{"formula": "Tl2HgVCl6", "space_group": "I4/m", "property": "effective masses", "method": {"name": "r²SCAN+U+rVV10 without spin–orbit coupling or phonons, as the bare bands' conductivity masses, averaged over each edge's carriers at 300 K", "program": "The DFT code and BoltzTraP2 26.3.1"}, "notes": ["A carrier's mass is the harmonic mean over directions.", "The distance to the next band is the least at one k-point, among the states within 0.1 eV of the edge.", "A density-of-states mass is that of one band with both spins which would hold as many carriers.", "The moments are held in their order, which a real crystal may have lost at 300 K. Another order, even of nearly the same energy, can halve or double a heavy mass.", "These masses can depend strongly on the U, and with the same U two codes differed by a quarter in one of our tests. Real carriers in such a crystal may hop as small polarons, which are left out.", "Coordinates of k are in the reciprocal axes of the conventional cell.", "The remaining notes are on the crystal's structure and ground state.", "In our tests on five chlorides and bromides, the gap in r²SCAN with a U was up to 1.5 eV too narrow.", "r²SCAN+U+rVV10 can choose the wrong magnetic order, or give one to a crystal that really has none."], "caution": "Some of these results are doubtful; see the notes after them.", "values": {"electron_mass_mₑ": 0.72, "electron_masses_by_direction_mₑ": {"in the ab plane": 0.7, "along c": 0.76}, "electron_density_of_states_mass_mₑ": 0.45, "effective_density_of_conduction_states_at_300_K_per_cm3": 7.5e+18, "conduction_bottom_at": "Γ", "distance_to_the_next_conduction_band_of_its_spin_eV": 2.37, "distance_to_the_conduction_bottom_of_the_other_spin_eV": 0.16, "hole_mass_mₑ": 5.8, "hole_masses_by_direction_mₑ": {"in the ab plane": 5.1, "along c": 7.6}, "hole_density_of_states_mass_mₑ": 6.0, "effective_density_of_valence_states_at_300_K_per_cm3": 3.7e+20, "valence_top_at": "zone-boundary point k = (0.5, 0.5, 0)", "distance_to_the_next_valence_band_of_its_spin_eV": 0.0, "distance_to_the_valence_top_of_the_other_spin_eV": 1.72}, "structure": {"cell": {"a": 6.943, "c": 10.622}, "sites": [["Tl", "4d", 0, 0.5, 0.25], ["Hg", "2a", 0, 0, 0], ["V", "2b", 0, 0, 0.5], ["Cl", "4e", 0, 0, 0.2639], ["Cl", "8h", 0.1918, 0.3214, 0]], "relaxed_in": "r²SCAN+U+rVV10 (U = 1 eV on V)", "starting_structure": "a calculated one from the Alexandria database"}, "ground_state": {"method": "r²SCAN+U+rVV10", "program": "dft", "energy_above_hull_meV_per_atom": 59, "magnetic_order": "ferromagnetic"}, "notes_on_the_results": {"notes": ["The gap of these bands, 1.02 eV, is well under HSE06's, 1.81, but HSE06 can overstate the gaps of such compounds, so either may be the nearer.", "A check of the slopes at some points suggests that the interpolation makes the holes about 8% too heavy.", "The remaining notes are on the crystal's structure and ground state.", "The crystal's relaxation moved far from the starting structure.", "The crystal's relaxation began in space group R3 with 10 atoms in the primitive cell, and didn't keep that symmetry, though it ended within 0.03 Å of some that it had lacked."], "on_the_method": {"known_error": "We have no test on magnets or on bands as narrow as its holes', whose masses depend strongly on the functional and the U, and whose real carriers often hop as small polarons."}}, "run_times": {"this_property": ["r²SCAN+U+rVV10 single point with band energies, 5 runs (10 atoms, 180 k-points, spin-polarised): from 45 s (bands at 112 k-points) to 86 s (bands at 320 k-points) on 16 vCPUs (Intel Xeon), summing to 5.7 min.", "BoltzTraP2, band interpolation and Boltzmann transport (10 atoms, 5 bands, 650 irreducible k-points): 10 s on 4 vCPUs (AMD EPYC).", "Together these used 91 vCPU-minutes."]}}